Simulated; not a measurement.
{"formula": "La3FeSiS7", "space_group": "P6_3", "property": "magnetic ground state among collinear orders", "method": {"name": "r²SCAN", "program": "dft", "known_error": "On insulators without a U in our tests, it told rightly whether a magnet has a net moment or is an antiferromagnet in 124 of 135, missed measured ordered moments by 0.4 μB on average, and gave an order to 9 of 22 that really have none. Its competing phases and elements may have used one too. Put on one zero, their energies agreed within 0.13 meV per atom in nine of ten, but about one magnetic run in fifty ended in another state."}, "notes": ["The moments are spins alone, and a site's is that within a sphere whose radius is about 0.4 of its atom's shortest bond."], "caution": "Some of these results are doubtful; see the notes after them.", "values": {"magnetic_order": "antiferromagnetic", "kind_of_order_is_decided_in_this_method": true, "net_moment_μB_per_formula_unit": 0.0, "site_moments_μB": {"Fe": [2.86, -2.86]}, "list_of_orders": [{"order": "spins opposed in all of the Fe–Fe pairs at 2.85 Å and 2/3 at 10.40 Å", "energy_meV_per_magnetic_atom": -53}, {"order": "the ground state's order (spins opposed in all of the Fe–Fe pairs at 2.85 Å and none at 10.40 Å)", "energy_meV_per_magnetic_atom": -53}, {"order": "spins opposed in half of the Fe–Fe pairs at 2.85 Å and 2/3 at 10.40 Å", "energy_meV_per_magnetic_atom": -44}, {"order": "parallel spins", "energy_meV_per_magnetic_atom": 0}]}, "structure": {"cell": {"a": 10.297, "c": 5.836}, "sites": [["La", "6c", 0.1264, 0.3563, 0], ["Fe", "2a", 0, 0, 0.2406], ["Si", "2b", "1/3", "2/3", 0.5826], ["S", "2b", "1/3", "2/3", 0.2226], ["S", "6c", 0.0841, 0.2376, 0.4753], ["S", "6c", 0.1144, 0.5883, 0.7199]], "relaxed_in": "r²SCAN", "starting_structure": "a calculated one from the Materials Project"}, "ground_state": {"method": "r²SCAN", "program": "dft", "energy_above_hull_meV_per_atom": 44}, "notes_on_the_results": {"notes": ["By their coarse meshes of k-points, the list's energies can be several meV off.", "Started from a learned potential's guess instead, DFT relaxes the crystal into another form, with space group P1 and 22.71 Å³ per atom, which is 7 meV per atom lower, and which the energy above the hull doesn't count. That form is antiferromagnetic, with moments of up to 2.97 μB within atomic spheres.", "Spins are opposed in all of the Fe–Fe pairs at 2.92 Å. The spins form alternating (001) layers, 2.9 Å apart.", "This is the lowest state found from seven collinear starts. The list's distances and energies, per Fe, are from rougher runs with fewer k-points, on the structure relaxed from parallel spins. With the two compared states relaxed and with the full k-points, this state lies 88 meV per Fe below parallel spins. The list leaves out further states, from +0.2 up. In the list, the state at 0 is a metal.", "Without a U, the gap in r²SCAN of a compound with moments on an open d shell can be several times too narrow."]}}